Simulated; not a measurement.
{"property": "hyperfine couplings of a paramagnetic defect, as ESR and ENDOR would see them", "host": "monoclinic ZrO₂", "formula": "ZrO2", "defect": "Ge on a site of Zr next to Ge on a site of Zr", "symbol": "Ge_Zr–Ge_Zr", "charge": -1, "spin_S": "1/2", "method": "Every coupling is calculated by DFT, and not measured, in the plane-wave PAW program VASP 6.6.1 (a patched build), with the tensors as in Szász, Hornos, Marsman and Gali (Phys. Rev. B 88, 075202). Each is under its method's name: the screened hybrid HSE06; DD-PBE0, an unscreened hybrid with a share of 1/ε∞ = 0.206 of exact exchange (with ε∞ from r²SCAN in our DFT code); the meta-GGA r²SCAN; or the GGA PBEsol. With less exact exchange a trapped carrier tends to spread further. The cell has 144 sites, on r²SCAN's lattice from our DFT code, with the Γ point alone, a cutoff of 400 eV and the PAW files Ge_d_GW, O and Zr_sv_GW. The starting structure and the spin came from an earlier search over sites, shapes and spins, in r²SCAN and HSE06 in our DFT code. HSE06 relaxed it at that spin, aiming at forces under 0.05 eV/Å. Each method was then made self-consistent at that one structure and spin, from HSE06's orbitals. The contact term includes VASP's perturbative term for the core's polarisation at O, which VASP finds with a GGA's potential in every method. It leaves out the frozen core's polarisation at Ge and Zr. The calculation is scalar-relativistic, with no spin–orbit coupling, and so has no g shift and no orbital term. It has no vibrations either. Nuclear spins, moments and abundances are from EasySpin's table, after Stone (IAEA INDC(NDS)-0658 and 0650).", "lab_check": "For nuclei other than transition-metal guests' own, the method passed its check against 73 measured couplings of 45 centres: HSE06's median error in a coupling's size was 7%, with 65 within 30%. DD-PBE0's was 7%, r²SCAN's 10% and PBEsol's 19%. HSE06's median error in 16 measured quadrupole couplings' sizes was 8%, and 58 of 71 centres had the point group of their source's model. Signs weren't checked, and many of the measured values were read from abstracts or from others' tables. Another 8 measured centres have no finished calculation.", "known_error": "In tests in HSE06 on a few centres, the largest coupling of the atom with the most spin changed by up to 7% in a cell twice as large (5 centres, in SiC, AlN, Si₃N₄ and HfO₂), by up to 3% with a higher cutoff and finer grids (9 centres), and by under 1% when relaxed further (10). In the first two of those tests, weaker couplings changed by up to 11% and 6%. All of those were at the Γ point. For five more centres in smaller cells of InGaZnO₄, In₂O₃ and ZnO, three of them at a mean-value point, the higher cutoff and finer grids changed none by over 4%. In narrower gaps the spin reaches further, and the errors are larger: for Se⁺ in Si, in PBEsol, 512 sites on a mesh changed the nearest Si's coupling by about 20%, and a weaker one by over a factor of two. Each PAW file was tested on a few small radicals or free ions, against all-electron X2C in PySCF in the same functional, with the coupling's operator by our own code. Each isotope below has VASP's error in a for the worst test with s-like spin, and for the worst with pure p or d spin, whose a comes from polarisation alone, where there was such a test. Those errors are percentages of the all-electron HSE06 value, and a positive one lies on the side away from zero. With p or d spin, much of r²SCAN's and PBEsol's difference from HSE06 in a is this error in the core's treatment, so b and the atoms' spins compare the functionals more fairly. The field gradients weren't tested in that way. Quadrupole couplings of B, Zn, Ga, Ge and In may be somewhat off. Searching 61 defects again, with three times the random moves, found a lower state at 7 of their 183 stable charges (4%).", "definitions": "Couplings are for H = S·A·I, with the state's whole spin S, and include the sign of the isotope's magnetic moment. The isotropic part a is the contact term. The axial part b is half of the dipolar principal value of largest size, so an axial tensor has a + 2b along its axis and a − b across it. At g = 2, 28.0 MHz splits a line by 1 mT. Vzz is the electric field gradient's principal value of largest size, and η is |Vxx − Vyy|/|Vzz|. In the methods other than HSE06, b and Vzz are from the principal values whose axes lie nearest to HSE06's. An atom's spin is the net spin, in electrons, of all the space that is nearer to it than to any other atom, so a vacancy's is shared among its neighbours. The parts by angular momentum are those within its PAW sphere, which misses much of a diffuse orbital and can take in some of a neighbour's. Places are in Å from the defect's middle. They and the axes are in the Cartesian frame of the primitive cell below. A small v is a vacancy.", "notes": ["In the search this charge was never the lowest, at any Fermi level in the gap, so it would be seen only out of equilibrium, as after light or irradiation.", "A small a of Zr is rough, and wasn't used in finding the point group. The couplings were calculated with VASP's fine grid doubled. "], "structure_in_HSE06": {"in_words": "One Ge lies on a 7-fold site of Zr, with 6 O at 1.85 to 2.35 Å. One Ge lies 0.39 Å from a 7-fold site of Zr, with 3 O at 1.83 to 1.87 Å. Those two atoms are 4.15 Å apart.", "atoms_as_element_x_y_z_spin": ["Ge 0.32 -1.57 -1.32 0.00", "Ge -0.32 1.57 1.32 0.49", "O -1.13 2.95 2.19 0.07", "O -1.75 0.43 1.16 0.08", "O -0.58 -2.94 -0.46 0.00", "O 1.19 -0.53 -0.04 0.02", "O -0.77 2.18 -0.40 0.06", "O -1.19 -0.46 -1.49 0.00", "O -0.30 -2.19 -3.02 0.00", "O 1.86 -2.59 -1.99 0.00", "O 1.57 0.04 -2.49 0.00", "O 1.63 2.63 0.39 0.09", "O 0.76 -0.09 2.92 0.09", "O 1.28 2.66 3.24 0.02", "O 1.79 -2.89 0.74 0.00"]}, "spin_on_all_atoms_by_element": {"HSE06": {"Ge": 0.49, "O": 0.47, "Zr": 0.04}, "DD-PBE0": {"Ge": 0.48, "O": 0.48, "Zr": 0.04}, "r²SCAN": {"Ge": 0.47, "O": 0.48, "Zr": 0.04}, "PBEsol": {"Ge": 0.42, "O": 0.51, "Zr": 0.06}}, "isotopes": {"⁷³Ge": {"I": "9/2", "γ/2π_MHz/T": -1.49, "Q_barn": -0.19, "natural_abundance_percent": 7.73, "tests_on_radicals": {"with s-like spin": {"all_electron_a_in_HSE06_MHz": -209, "VASP's_error_percent": {"HSE06": -3, "r²SCAN": -4, "PBEsol": 0}}, "with pure p spin": {"all_electron_a_in_HSE06_MHz": -60.2, "VASP's_error_percent": {"HSE06": -12, "r²SCAN": -18, "PBEsol": 1}}, "VASP's_error_in_b_in_HSE06_percent": -1}}, "¹⁷O": {"I": "5/2", "γ/2π_MHz/T": -5.774, "Q_barn": -0.0256, "natural_abundance_percent": 0.038, "tests_on_radicals": {"with s-like spin": {"all_electron_a_in_HSE06_MHz": -275, "VASP's_error_percent": {"HSE06": 3, "r²SCAN": 15, "PBEsol": 6}}, "with pure p spin": {"all_electron_a_in_HSE06_MHz": -58.8, "VASP's_error_percent": {"HSE06": 5, "r²SCAN": 69, "PBEsol": 19}}, "VASP's_error_in_b_in_HSE06_percent": 2}}, "⁹¹Zr": {"I": "5/2", "γ/2π_MHz/T": -3.975, "Q_barn": -0.176, "natural_abundance_percent": 11.22, "tests_on_radicals": {"with pure d spin": {"all_electron_a_in_HSE06_MHz": 241, "VASP's_error_percent": {"HSE06": 16, "r²SCAN": 58}}, "with s-like spin": {"all_electron_a_in_HSE06_MHz": -255, "VASP's_error_percent": {"HSE06": -12, "r²SCAN": -9, "PBEsol": -10}}, "VASP's_error_in_b_in_HSE06_percent": 0}}}, "about_the_shells": "No symmetry was imposed on the runs. The approximate point group has those of the crystal's operations that keep the nearby atoms within 0.07 Å (0.2 Å in a flexible network, if its bonds match), and the main spins and their couplings within 15%, in HSE06 or on a mesh if one was run. Spins and tensors are averaged over it, since the supercell and its k-point often have less symmetry than the defect. Where they split like nuclei by more than that, the group found is too low. A shell is the nuclei of one element that lie about as far from the defect's middle and whose principal values match within about 5% of the largest, by symmetry or by chance. Its values are their mean, and its place, neighbours and axis are those of one of them. Only the defect's own atoms, those with the most spin and the most strongly coupled are given, and none that lies nearly as close to the defect's image in the next cell. The values are for one frozen structure, whose spin can be gathered on fewer atoms than ESR finds. A real centre that hops or tunnels between like distortions shows their average, and one on another of the host's sites may differ.", "approximate_point_group": "C1", "shells": [{"nucleus": "⁷³Ge", "count": 1, "role": "the defect's own and the one with the most spin in HSE06", "place_Å": "-0.32 1.57 1.32", "neighbours": "3 O at 1.83 to 1.87 Å", "spin_on_each_atom": {"HSE06": 0.486, "DD-PBE0": 0.476, "r²SCAN": 0.471, "PBEsol": 0.423}, "spin_in_its_sphere_in_HSE06": {"s": 0.286, "p": 0.141, "d": -0.001}, "isotropic_a_MHz": {"HSE06": -1028, "DD-PBE0": -1013, "r²SCAN": -987, "PBEsol": -911}, "axial_b_MHz": {"HSE06": -15.6, "DD-PBE0": -15.2, "r²SCAN": -15.1, "PBEsol": -12.7}, "principal_values_in_HSE06_MHz": [-1059, -1013, -1012], "axis_of_b_in_HSE06": "0.90 -0.35 0.24", "quadrupole_coupling_eQVzz/h_MHz": {"HSE06": 33.1, "DD-PBE0": 31.9, "r²SCAN": 33.3, "PBEsol": 26.0}, "η_in_HSE06": 0.61}, {"nucleus": "⁷³Ge", "count": 1, "role": "the defect's own", "place_Å": "0.32 -1.57 -1.32", "from_the_nearest_atom_with_the_most_spin_Å": 4.15, "neighbours": "5 O at 1.85 to 1.97 Å", "spin_on_each_atom": {"HSE06": 0.001, "DD-PBE0": 0.001, "r²SCAN": 0.001, "PBEsol": 0.002}, "spin_in_its_sphere_in_HSE06": {"s": 0.001}, "isotropic_a_MHz": {"HSE06": -2.66, "DD-PBE0": -2.83, "r²SCAN": -3.2, "PBEsol": -4.44}, "axial_b_MHz": {"HSE06": -0.07, "DD-PBE0": -0.07, "r²SCAN": -0.07, "PBEsol": -0.06}, "principal_values_in_HSE06_MHz": [-2.79, -2.62, -2.57], "axis_of_b_in_HSE06": "0.74 0.38 0.56", "quadrupole_coupling_eQVzz/h_MHz": {"HSE06": -26.8, "DD-PBE0": -26.5, "r²SCAN": -25.5, "PBEsol": -24.4}, "η_in_HSE06": 0.84}, {"nucleus": "¹⁷O", "count": 1, "place_Å": "0.76 -0.09 2.92", "from_the_nearest_atom_with_the_most_spin_Å": 2.54, "neighbours": "3 Zr at 2.13 to 2.18 Å", "spin_on_each_atom": {"HSE06": 0.093, "DD-PBE0": 0.093, "r²SCAN": 0.095, "PBEsol": 0.096}, "spin_in_its_sphere_in_HSE06": {"s": 0.009, "p": 0.065}, "isotropic_a_MHz": {"HSE06": -72.7, "DD-PBE0": -71.0, "r²SCAN": -76.5, "PBEsol": -61.2}, "core's_part_of_a_in_HSE06_MHz": 9.88, "axial_b_MHz": {"HSE06": -12.8, "DD-PBE0": -12.9, "r²SCAN": -13.4, "PBEsol": -12.7}, "principal_values_in_HSE06_MHz": [-98.3, -60.1, -59.8], "axis_of_b_in_HSE06": "0.36 -0.65 0.67", "quadrupole_coupling_eQVzz/h_MHz": {"HSE06": -0.58, "DD-PBE0": -0.62, "r²SCAN": -0.67, "PBEsol": -0.84}, "η_in_HSE06": 0.08}, {"nucleus": "¹⁷O", "count": 1, "place_Å": "-1.75 0.43 1.16", "from_the_nearest_atom_with_the_most_spin_Å": 1.84, "neighbours": "1 Ge at 1.84 Å and 2 Zr at 2.07 to 2.15 Å", "spin_on_each_atom": {"HSE06": 0.08, "DD-PBE0": 0.081, "r²SCAN": 0.08, "PBEsol": 0.082}, "spin_in_its_sphere_in_HSE06": {"s": 0.006, "p": 0.067}, "isotropic_a_MHz": {"HSE06": -50.6, "DD-PBE0": -49.5, "r²SCAN": -50.9, "PBEsol": -44.1}, "core's_part_of_a_in_HSE06_MHz": 10.7, "axial_b_MHz": {"HSE06": -13.8, "DD-PBE0": -13.9, "r²SCAN": -13.9, "PBEsol": -13.2}, "principal_values_in_HSE06_MHz": [-78.2, -36.8, -36.6], "axis_of_b_in_HSE06": "0.94 0.22 0.27", "quadrupole_coupling_eQVzz/h_MHz": {"HSE06": -3.81, "DD-PBE0": -3.77, "r²SCAN": -3.63, "PBEsol": -3.53}, "η_in_HSE06": 0.36}, {"nucleus": "¹⁷O", "count": 1, "place_Å": "1.63 2.63 0.39", "from_the_nearest_atom_with_the_most_spin_Å": 2.41, "neighbours": "3 Zr at 2.13 to 2.24 Å and 1 Ge at 2.41 Å", "spin_on_each_atom": {"HSE06": 0.086, "DD-PBE0": 0.086, "r²SCAN": 0.086, "PBEsol": 0.086}, "spin_in_its_sphere_in_HSE06": {"s": 0.006, "p": 0.061}, "isotropic_a_MHz": {"HSE06": -50.2, "DD-PBE0": -48.6, "r²SCAN": -53.1, "PBEsol": -39.7}, "core's_part_of_a_in_HSE06_MHz": 9.63, "axial_b_MHz": {"HSE06": -12.2, "DD-PBE0": -12.2, "r²SCAN": -12.3, "PBEsol": -11.4}, "principal_values_in_HSE06_MHz": [-74.6, -38.1, -38.0], "axis_of_b_in_HSE06": "0.58 0.60 -0.55", "quadrupole_coupling_eQVzz/h_MHz": {"HSE06": -0.74, "DD-PBE0": -0.78, "r²SCAN": -0.93, "PBEsol": -0.98}, "η_in_HSE06": 0.89}, {"nucleus": "¹⁷O", "count": 1, "place_Å": "-1.13 2.95 2.19", "from_the_nearest_atom_with_the_most_spin_Å": 1.83, "neighbours": "1 Ge at 1.83 Å and 2 Zr at 2.11 to 2.18 Å", "spin_on_each_atom": {"HSE06": 0.068, "DD-PBE0": 0.068, "r²SCAN": 0.066, "PBEsol": 0.067}, "spin_in_its_sphere_in_HSE06": {"s": 0.006, "p": 0.054}, "isotropic_a_MHz": {"HSE06": -51.5, "DD-PBE0": -50.9, "r²SCAN": -50.8, "PBEsol": -47.2}, "core's_part_of_a_in_HSE06_MHz": 8.46, "axial_b_MHz": {"HSE06": -11.3, "DD-PBE0": -11.4, "r²SCAN": -11.1, "PBEsol": -10.5}, "principal_values_in_HSE06_MHz": [-74.2, -40.4, -39.9], "axis_of_b_in_HSE06": "-0.62 0.74 0.26", "quadrupole_coupling_eQVzz/h_MHz": {"HSE06": -4.83, "DD-PBE0": -4.79, "r²SCAN": -4.66, "PBEsol": -4.55}, "η_in_HSE06": 0.32}, {"nucleus": "¹⁷O", "count": 1, "place_Å": "-0.77 2.18 -0.40", "from_the_nearest_atom_with_the_most_spin_Å": 1.87, "neighbours": "1 Ge at 1.87 Å and 2 Zr at 2.09 to 2.11 Å", "spin_on_each_atom": {"HSE06": 0.058, "DD-PBE0": 0.058, "r²SCAN": 0.056, "PBEsol": 0.059}, "spin_in_its_sphere_in_HSE06": {"s": 0.003, "p": 0.046}, "isotropic_a_MHz": {"HSE06": -20.3, "DD-PBE0": -19.8, "r²SCAN": -20.8, "PBEsol": -16.6}, "core's_part_of_a_in_HSE06_MHz": 7.76, "axial_b_MHz": {"HSE06": -9.91, "DD-PBE0": -9.98, "r²SCAN": -9.74, "PBEsol": -9.39}, "principal_values_in_HSE06_MHz": [-40.2, -10.6, -10.3], "axis_of_b_in_HSE06": "0.53 -0.37 0.76", "quadrupole_coupling_eQVzz/h_MHz": {"HSE06": -3.03, "DD-PBE0": -3.0, "r²SCAN": -2.92, "PBEsol": -2.86}, "η_in_HSE06": 0.62}, {"nucleus": "⁹¹Zr", "count": 1, "place_Å": "-2.88 4.10 1.88", "from_the_nearest_atom_with_the_most_spin_Å": 3.64, "neighbours": "7 O at 2.05 to 2.27 Å", "spin_on_each_atom": {"HSE06": 0.009, "DD-PBE0": 0.009, "r²SCAN": 0.01, "PBEsol": 0.012}, "spin_in_its_sphere_in_HSE06": {"s": 0.002, "p": 0.001, "d": 0.007}, "isotropic_a_MHz": {"HSE06": -6.11, "DD-PBE0": -5.98, "r²SCAN": -5.42, "PBEsol": -5.29}, "axial_b_MHz": {"HSE06": -1.21, "DD-PBE0": -1.23, "r²SCAN": -1.16, "PBEsol": -1.31}, "principal_values_in_HSE06_MHz": [-8.53, -5.15, -4.66], "axis_of_b_in_HSE06": "0.84 -0.50 0.23", "quadrupole_coupling_eQVzz/h_MHz": {"HSE06": -20.3, "DD-PBE0": -20.3, "r²SCAN": -20.2, "PBEsol": -19.8}, "η_in_HSE06": 0.61}], "agreement_between_methods": {"about": "Each is against HSE06. The overlap is 1 − Σ|s − s′|/Σ(|s| + |s′|) over all atoms, and is 1 where their spins are the same. The counts and the mean are over the shells above that have a principal value of 5 MHz or more in HSE06, and the mean is of the changes' sizes, in the principal value whose axis lies nearest to that of HSE06's largest. DD-PBE0 has nearly HSE06's share of exact exchange in this host, so their agreement is little test.", "DD-PBE0": {"overlap_of_the_atoms'_spins": 0.99, "shells_with_the_same_sign_of_a": "7 of 7", "same_strongest_shell": true, "mean_change_in_the_largest_principal_value_percent": 1}, "r²SCAN": {"overlap_of_the_atoms'_spins": 0.98, "shells_with_the_same_sign_of_a": "7 of 7", "same_strongest_shell": true, "mean_change_in_the_largest_principal_value_percent": 4}, "PBEsol": {"overlap_of_the_atoms'_spins": 0.94, "shells_with_the_same_sign_of_a": "7 of 7", "same_strongest_shell": true, "mean_change_in_the_largest_principal_value_percent": 11}}, "host_crystal": {"space_group": "P2_1/c", "primitive_cell_Å": ["5.1534 0.0000 -0.0098", "0.0000 5.2249 0.0000", "-0.8617 0.0000 5.2606"], "supercell_matrix": [[-1, -2, -1], [1, -2, 1], [-2, 1, 1]], "nearest_image_Å": 12.5}, "run_times": ["a rough start in PBEsol or PBEsol+U, an HSE06 relaxation, and the couplings in HSE06 and then in the three other methods, in VASP (144 atoms): 9,362 s on 16 vCPUs (Intel Xeon)."]}